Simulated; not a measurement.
{"formula": "ScNiAs2", "space_group": "P4/nmm", "property": "plasma frequency and Fermi velocity", "method": {"name": "r²SCAN", "program": "The DFT code and BoltzTraP2 26.3.1", "known_error": "In our tests on 28 metals, its plasma frequencies missed the measured ones by 13% in the median and were mostly too high, most of all in the magnets Fe and FeSn, at 1.7 and 2.6 times the measured."}, "notes": ["BoltzTraP2 interpolated the bands from 936 irreducible k-points. The sums over the Fermi surface are at 300 K, without spin–orbit coupling. The plasma frequency is Drude's, unscreened. All electrons are taken to have one mean free path λ, which isn't calculated. Correlations that make electrons heavier are left out."], "structure": {"origin_choice": 2, "cell": {"a": 3.823, "c": 8.975}, "sites": [["Sc", "2c", 0.25, 0.25, 0.2631], ["Ni", "2a", 0.75, 0.25, 0], ["As", "2b", 0.75, 0.25, 0.5], ["As", "2c", 0.25, 0.25, 0.8479]], "relaxed_in": "r²SCAN", "starting_structure": "a calculated one from the Alexandria database"}, "values": {"plasma_frequency_eV": 4.12, "rms_fermi_velocity_1e5_m_per_s": 3.59, "resistivity_times_mean_free_path_1e-16_ohm_m2": 12.4, "lowest_plasma_frequency_eV": 3.1, "highest_plasma_frequency_eV": 4.55, "resistivity_times_mean_free_path_along_best_axis_1e-16_ohm_m2": 10.3, "resistivity_times_mean_free_path_along_worst_axis_1e-16_ohm_m2": 20.7}, "ground_state": {"method": "r²SCAN", "program": "dft", "energy_above_hull_meV_per_atom": 110, "magnetic_order": "none"}, "notes_on_the_results": {"notes": ["The plasma frequency is 4.55 eV in the ab plane and 3.10 along c, with a root mean square of 4.12. On their own k-mesh, these sums have 0.83 states per eV and atom at the Fermi level.", "The resistivity times λ is 10.3 × 10⁻¹⁶ Ω m² in the ab plane and 20.7 along c, with a harmonic mean of 12.4."]}, "run_times": {"this_property": ["r²SCAN single point with band energies, 2 runs (8 atoms, 300 k-points): 14 s (bands at 72 k-points) and 16 s (bands at 147 k-points) on 4 vCPUs (AMD EPYC).", "r²SCAN single point with band energies, 5 runs (8 atoms, 300 k-points): from 9 s (bands at 360 k-points) to 17 s (bands at 936 k-points) on 16 vCPUs (AMD EPYC), summing to 57 s.", "BoltzTraP2, band interpolation and Boltzmann transport, 4 runs (8 atoms, 6 bands): from 7 s (72 irreducible k-points) to 12 s (936 irreducible k-points) on 4 vCPUs (AMD EPYC), summing to 35 s.", "Together these used 20 vCPU-minutes."]}}